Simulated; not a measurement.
{"formula": "Bi2CmO4Cl", "space_group": "P4/mmm", "property": "relaxed structure and formation energy", "method": {"name": "r²SCAN", "program": "dft", "known_error": "On compounds of Pa to Cm in our tests, with or without rVV10, it missed over 50 measured formation enthalpies by 0.07 to 0.08 eV per atom and 147 volumes by 2.2% on average."}, "notes": ["DFT took every step of the relaxation. No distortion of lower symmetry was looked for, except any that an order of spins or orbitals brings, so the crystal may be unstable against one.", "The values with spin–orbit coupling rest on a further run, with no atom moved and the spins started along c. All the others leave it out. With Pa to Cm we haven't tested the coupling's effect on the formation energy against measurement, and it can differ much between functionals and between programs.", "The hull is built from a list of measured and predicted phases of these elements, in the same method. Most of those were relaxed by a learned potential and then loosely by DFT, which in a few left the potential's cell as it was.", "In our tests the cohesive energies of Th to Cm missed by up to 1 eV per atom.", "Without spin–orbit coupling, which lowers free atoms of Tl, Pb, Bi and Po, the cohesive energy is too high.", "The density takes Cm's mass number as 247.", "Our list of phases has no other structure of this formula, so none was compared.", "Nearly all the compounds of Cm from which the hull is built are copies of like elements' compounds, so a missing competing phase is likelier than usual.", "Curium has no stable isotope, so this crystal is radioactive.", "Its gap is called direct or indirect in the zone of the magnetic cell, which is twice as large as the crystal's primitive cell and folds its bands.", "Its two gaps alone don't show whether spin–orbit coupling has inverted the bands.", "With spin–orbit coupling a gap in r²SCAN is usually too narrow, unless the bands are inverted, so it needn't be nearer the real one than the gap without.", "r²SCAN can choose the wrong magnetic order, or give one to a crystal that really has none."], "caution": "Some of these results are doubtful; see the notes after them.", "values": {"formation_energy_eV_per_atom": -2.117, "energy_above_hull_meV_per_atom": 0, "cohesive_energy_eV_per_atom": 4.74, "band_gap_eV": 0.5, "gap_is_direct": true, "least_direct_gap_eV": 0.5, "density_g_per_cm3": 9.13, "volume_Å3_per_atom": 17.38, "magnetic_order": "antiferromagnetic", "kind_of_order_is_decided_in_this_method": true, "net_moment_μB_per_formula_unit": 0.0, "formation_energy_with_spin_orbit_eV_per_atom": -1.998, "band_gap_with_spin_orbit_eV": 0.11, "dimensions_of_bonding": 3, "is_polar": false, "nearest_neighbours_Å": {"Bi–O": 2.24, "Cm–O": 2.44, "Bi–Cl": 3.41}, "neighbours": {"Bi": "4 O at 2.24 Å and 4 Cl at 3.41 Å", "Cm": "8 O at 2.44 Å [CmO₈ cube]", "O": "2 Bi at 2.24 Å and 2 Cm at 2.44 Å", "Cl": "8 Bi at 3.41 Å"}, "shortest_distances_of_other_pairs_Å": {"Bi–Cm": 3.76, "Bi–Bi": 3.91, "Cm–Cm": 3.91}, "lowest_mixture_of_other_formulas": [{"formula": "Bi24O31Cl10", "space_group": "P2/c", "share_of_atoms": 0.677, "formation_energy_eV_per_atom": -1.369, "structure_is_from": "the Materials Project"}, {"formula": "Cm2O3", "space_group": "Ia-3", "share_of_atoms": 0.26, "formation_energy_eV_per_atom": -3.499, "structure_is_by_analogy": true}, {"formula": "CmOCl", "space_group": "P4/nmm", "share_of_atoms": 0.062, "formation_energy_eV_per_atom": -3.267, "structure_is_by_analogy": true}], "energy_above_that_mixture_meV_per_atom": -75}, "structure": {"cell": {"a": 3.912, "c": 9.087}, "sites": [["Bi", "2g", 0, 0, 0.2807], ["Cm", "1c", 0.5, 0.5, 0], ["O", "4i", 0, 0.5, 0.161], ["Cl", "1d", 0.5, 0.5, 0.5]], "relaxed_in": "r²SCAN", "before_relaxation": {"source": "a guess, made by putting other elements into another crystal's structure, with its cell estimated from like compounds, by learned potentials and a fit to DFT's volumes", "space_group": "P4/mmm", "cell": {"a": 3.906, "c": 9.056}, "sites": [["Bi", "2g", 0, 0, 0.2802], ["Cm", "1c", 0.5, 0.5, 0], ["O", "4i", 0, 0.5, 0.1584], ["Cl", "1d", 0.5, 0.5, 0.5]]}}, "notes_on_the_results": {"notes": ["Through its 4 O and 4 Cl, Bi shares faces with 5 Bi, edges with 4 Bi and 4 Cm, and corners with 8 Bi. Through its 8 O, Cm shares edges with 8 Bi and 4 Cm.", "The formation energy is relative to rhombohedral Bi, antiferromagnetic distorted double hcp Cm, O₂ molecules and Cl₂ molecules.", "The relaxed crystal is itself among the listed phases, one built by analogy with a form of SmBi₂O₄Cl.", "In r²SCAN, a gap as narrow as this crystal's is often half the real one, or less."]}, "run_times": {"relaxation_and_ground_state": ["r²SCAN single point, 8 runs (spin-polarised): from 19 s to 50 s (both of those: 16 atoms, 64 k-points, light settings) on 4 vCPUs (Intel Xeon), summing to 4.4 min.", "r²SCAN relaxation, 3 runs (spin-polarised): from 10 s (8 atoms, 256 k-points, 2 steps) to 75 s (8 atoms, 256 k-points, 8 steps) on 16 vCPUs, summing to 2.5 min.", "r²SCAN single point with band energies (16 atoms, 128 k-points, bands at 58 k-points, spin-polarised): 15 s on 16 vCPUs (AMD EPYC).", "r²SCAN single point with band energies, 2 runs (16 atoms, spin-polarised): 60 s (75 k-points, bands at 7 k-points) and 2.1 min (128 k-points, bands at 3 k-points) on 4 vCPUs (Intel Xeon).", "r²SCAN+SOC single point with band energies, 2 runs (16 atoms, 75 k-points): 41 s (bands at 7 k-points) and 5.0 min (with a search for the band edges over many further k-points) on 16 vCPUs.", "Together these used 2.7 vCPU-hours."]}}